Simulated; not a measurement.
{"formula": "Ba2CuAl4Si3", "space_group": "P-4m2", "property": "orbital make-up of the electronic states", "method": {"name": "r²SCAN, with Löwdin's projections of the states", "program": "our DFT code", "known_error": "In our tests on 61 crystals, our DFT code and VASP agreed within 0.05 eV on a centre and 1 point on a share nine times in ten, but another choice of orbitals often changes a share by 10 to 60% of itself, and typically moves a centre by 0.1 eV, or by 0.3 for an early metal's d and 0.7 for a metal's p."}, "notes": ["Our DFT code projects the states on free atoms' orbitals, made orthogonal by Löwdin's method, and our own script averages over energy, so counts and shares are approximate.", "A shell's centre is the mean energy of the middle 80% of its filled states, over all its element's atoms, and its marks are the means around their 10% and 90% points. Its count includes its share of the bonds, so a formally empty shell has one too.", "Energies are from the Fermi level, and states are counted down to −12 eV, or −17 for Ba 5p, Al 3p and Si 3p. A shell may have gaps between its marks, so its centre is a mean and needn't be a level. Weight in a distant band can pull a mark far out, and the centre too.", "Densities of states are of both spins, and are converged to about 5%, except beside narrow peaks and in dips. Those at the Fermi level are averaged over about 0.1 eV, so beside a steep edge they take in its tail.", "The rest of the states lies in shells that aren't named, such as most elements' outer s, or in no orbital, as between the atoms. Most metals' empty p shells aren't projected on, so their neighbours' counts and shares take in part of that weight.", "The empty d shell of Ba is projected on for the shares, and not for the counts.", "The d shell of Ba is wide enough to take in part of the neighbours' states, so its weight at the Fermi level can be too high.", "These states are calculated without spin–orbit coupling, which would split Ba 5p."], "structure": {"cell": {"a": 4.505, "c": 10.505}, "sites": [["Ba", "2g", 0, 0.5, 0.2435], ["Cu", "1a", 0, 0, 0], ["Al", "1c", 0.5, 0.5, 0.5], ["Al", "1d", 0, 0, 0.5], ["Al", "2g", 0, 0.5, 0.8838], ["Si", "1b", 0.5, 0.5, 0], ["Si", "2g", 0, 0.5, 0.6247]], "relaxed_in": "r²SCAN", "starting_structure": "a calculated one from the Alexandria database"}, "values": {"filled_shells": {"Ba 5p": {"electrons_per_atom": 5.9, "centre_eV": -13.76, "lower_mark_eV": -14.0, "upper_mark_eV": -12.0}, "Cu 3d": {"electrons_per_atom": 9.7, "centre_eV": -3.28, "lower_mark_eV": -3.8, "upper_mark_eV": -2.6}, "Al 3p": {"electrons_per_atom": 2.3, "centre_eV": -3.99, "lower_mark_eV": -10.0, "upper_mark_eV": -0.7}, "Si 3p": {"electrons_per_atom": 3.2, "centre_eV": -3.57, "lower_mark_eV": -6.7, "upper_mark_eV": -1.5}}, "states_at_the_fermi_level_per_eV_per_atom": 0.27, "mean_states_per_eV_per_atom_in_ranges_from_the_fermi_level": {"−1.5 to 0 eV": 0.29, "−0.3 to 0 eV": 0.26, "0 to 0.3 eV": 0.3, "0 to 1.5 eV": 0.47}, "shares_at_the_fermi_level_percent": {"Al 3p": 33, "Ba 5d": 25, "Si 3p": 13, "Cu 3d": 3, "the rest": 26}, "states_at_the_fermi_level_per_eV_per_atom_of_its_element": {"Ba 5d": 0.34, "Cu 3d": 0.068, "Al 3p": 0.23, "Si 3p": 0.11}}, "ground_state": {"method": "r²SCAN", "program": "our DFT code", "energy_above_hull_meV_per_atom": 105, "magnetic_order": "none"}, "notes_on_the_results": {"notes": ["Within 1.5 eV of the Fermi level the density of states, per eV and atom and averaged over about 0.1 eV, is highest (0.65) at the upper end of that range. Within 1.5 eV of the Fermi level it is lowest (0.17) at −1.40 eV."]}, "run_times": {"this_property": ["Our DFT code, r²SCAN single point with density of states, 2 runs (10 atoms, 256 k-points, 1,575-point k-mesh for the density of states): 30 to 38 s each on 16 vCPUs (Intel Xeon).", "Of these, the runs added for the analysis of the shells (methods run: r²SCAN) used 10 vCPU-minutes.", "Of these, the runs added for the analysis of the Fermi level (methods run: r²SCAN) used 8.0 vCPU-minutes.", "A calculation may also rest on runs that weren't added for it."]}}